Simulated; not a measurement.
{"formula": "La5Ag2", "space_group": "C2/c", "property": "orbital make-up of the electronic states", "method": {"name": "r²SCAN, with Löwdin's projections of the states", "program": "our DFT code", "known_error": "In our tests on 61 crystals, our DFT code and VASP agreed within 0.05 eV on a centre and 1 point on a share nine times in ten, but another choice of orbitals often changes a share by 10 to 60% of itself, and typically moves a centre by 0.1 eV, or by 0.3 for an early metal's d and 0.7 for a metal's p."}, "notes": ["Our DFT code projects the states on free atoms' orbitals, made orthogonal by Löwdin's method, and our own script averages over energy, so counts and shares are approximate.", "A shell's centre is the mean energy of the middle 80% of its filled states, over all its element's atoms, and its marks are the means around their 10% and 90% points. Its count includes its share of the bonds, so a formally empty shell has one too.", "Energies are from the Fermi level, and states are counted down to −12 eV, or −17 for La 5d. A shell may have gaps between its marks, so its centre is a mean and needn't be a level. Weight in a distant band can pull a mark far out, and the centre too.", "Densities of states are of both spins, and are converged to about 5%, except beside narrow peaks and in dips. Those at the Fermi level are averaged over about 0.1 eV, so beside a steep edge they take in its tail.", "The rest of the states lies in shells that aren't named, such as most elements' outer s, or in no orbital, as between the atoms. Most metals' empty p shells aren't projected on, so their neighbours' counts and shares take in part of that weight.", "The d shell of La is wide enough to take in part of the neighbours' states, so its weight in the filled states and at the Fermi level can be too high.", "The f shell of La is empty in the free atom, so its count is mixed in from other states, and its weight in the filled states and at the Fermi level depends much on the projection."], "values": {"filled_shells": {"La 5d": {"electrons_per_atom": 2.3, "centre_eV": -1.09, "lower_mark_eV": -3.6, "upper_mark_eV": -0.2}, "La 4f": {"electrons_per_atom": 0.1, "centre_eV": -1.02, "lower_mark_eV": -4.7, "upper_mark_eV": -0.1}, "Ag 4d": {"electrons_per_atom": 9.6, "centre_eV": -5.28, "lower_mark_eV": -5.4, "upper_mark_eV": -5.2}}, "states_at_the_fermi_level_per_eV_per_atom": 0.95, "mean_states_per_eV_per_atom_in_ranges_from_the_fermi_level": {"−1.5 to 0 eV": 1.05, "−0.3 to 0 eV": 1.05, "0 to 0.3 eV": 1.08, "0 to 1.5 eV": 1.78}, "shares_at_the_fermi_level_percent": {"La 5d": 75, "La 4f": 8, "Ag 4d": 2, "the rest": 15}, "states_at_the_fermi_level_per_eV_per_atom_of_its_element": {"La 5d": 1.0, "La 4f": 0.11, "Ag 4d": 0.056}}, "structure": {"cell": {"a": 17.916, "b": 7.207, "c": 7.204, "beta": 94.39}, "sites": [["La", "4e", 0, 0.0419, 0.25], ["La", "8f", 0.0887, 0.378, 0.976], ["La", "8f", 0.2258, 0.0575, 0.2946], ["Ag", "8f", 0.1125, 0.2125, 0.5565]], "relaxed_in": "r²SCAN", "starting_structure": "a calculated one from the Alexandria database"}, "ground_state": {"method": "r²SCAN", "program": "our DFT code", "energy_above_hull_meV_per_atom": 42, "magnetic_order": "none"}, "notes_on_the_results": {"notes": ["Within 1.5 eV of the Fermi level the density of states, per eV and atom and averaged over about 0.1 eV, is highest (3.61) at the upper end of that range. Within 1.5 eV of the Fermi level it is lowest (0.63) at −1.05 eV."]}, "run_times": {"this_property": ["Our DFT code, r²SCAN single point with density of states (14 atoms, 180 k-points, 900-point k-mesh for the density of states): 2.9 min on 16 vCPUs (Intel Xeon)."]}}